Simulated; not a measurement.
{"series": "Ta in place of Si at the grain boundaries of MoSi2 (C11b)", "what_changes": "the boundary", "about": "These values are gathered from the members' own records, and the series may have further members that aren't given here. A pair of members is compared in the methods that have both. The methods disagree on it if two put it in opposite orders, each by more than any stated margin, and it's otherwise too close to tell if one is within that margin. Signs are counted likewise. A percentage is null where the mean size is within the margin. Agreement between methods doesn't show that they're right.", "quantities": [{"quantity": "segregation energy, in eV: the guest's lowest form at the boundary less its lowest in the bulk, so negative where it's bound", "methods_and_checks": [{"for": ["(211) twin boundary"], "about": "r²SCAN relaxations, from a learned potential's search, with the other methods as single points on those structures, scaled to their own lattices. They're at 0 K, with one guest in a small periodic cell. A guest is kept to its named sort of site, in the bulk too, though it may prefer another. In our tests on 6 cases in conducting compounds, twice the area moved the lowest segregation energy by 0.03 eV on average (3% of the mean size, and at most 0.05 eV), and the change in the work of separation by 0.02 eV on average (2% of the mean size, and at most 0.03 eV). Harder searches on other potentials found a form over 0.05 eV lower, in the bulk or at the boundary, in 1 of 20 random cases, and on the faces in 1 of 20. The wider cells were of NiAl, RuAl and TiN, the searches were in those, ZrN and TaN, and neither had a silicide or an antisite. The perfect crystal's energy, from which a segregation energy counts, is corrected to a cell of 432 sites, by a method's own change there, or else by that of r²SCAN (or RPBE, for RPBE+D4). In MoSi2 and WSi2 a defect's energy can converge slowly with the cell's size. So a weak binding's sign may differ at a lower coverage. Too few measurements could be compared to pass or fail our segregation energies in conducting compounds. Against the only one, a loosely measured free energy in NiAl, r²SCAN bound the guest too strongly, by 438% of the measured size."}, {"for": ["(112)[1-10] symmetric tilt boundary"], "about": "r²SCAN relaxations, from a learned potential's search, with the other methods as single points on those structures, scaled to their own lattices. They're at 0 K, with one guest in a small periodic cell. A guest is kept to its named sort of site, in the bulk too, though it may prefer another. In our tests on 6 cases in conducting compounds, twice the area moved the lowest segregation energy by 0.03 eV on average (3% of the mean size, and at most 0.05 eV), and the change in the work of separation by 0.02 eV on average (2% of the mean size, and at most 0.03 eV). Harder searches on other potentials found a form over 0.05 eV lower, in the bulk or at the boundary, in 1 of 20 random cases, and on the faces in 1 of 20. The wider cells were of NiAl, RuAl and TiN, the searches were in those, ZrN and TaN, and neither had a silicide or an antisite. In MoSi2 and WSi2 a defect's energy can converge slowly with the cell's size. So a weak binding's sign may differ at a lower coverage. For Si sites at this twin the two cells' errors mostly cancel, so the perfect crystal's usual cell is kept. Too few measurements could be compared to pass or fail our segregation energies in conducting compounds. Against the only one, a loosely measured free energy in NiAl, r²SCAN bound the guest too strongly, by 438% of the measured size."}], "members": [{"member": "(211) twin boundary", "r²SCAN": -2.73, "PBEsol": -2.66, "RPBE": -2.53}, {"member": "(112)[1-10] symmetric tilt boundary", "r²SCAN": -2.15, "PBEsol": -2.27, "RPBE": -2.09}], "agreement": {"margin": 0.05, "all methods": {"on_each_member's_sign": {"agree": 2, "disagree": 0}, "on_each_pair's_order": {"agree": 1, "disagree": 0}}, "PBEsol against r²SCAN": {"on_each_member's_sign": {"agree": 2, "disagree": 0}, "on_each_pair's_order": {"agree": 1, "disagree": 0}, "mean_difference": -0.025, "mean_absolute_difference_as_percent_of_the_mean_size": 3.9, "mean_absolute_difference_in_changes_between_members_as_percent_of_their_mean_size": 32.8}, "RPBE against r²SCAN": {"on_each_member's_sign": {"agree": 2, "disagree": 0}, "on_each_pair's_order": {"agree": 1, "disagree": 0}, "mean_difference": 0.13, "mean_absolute_difference_as_percent_of_the_mean_size": 5.3, "mean_absolute_difference_in_changes_between_members_as_percent_of_their_mean_size": 24.1}}}, {"quantity": "change in the ideal work of separation, in eV for each guest, when the boundary is parted into two free faces, with the guest in its lowest form on or just under either face", "methods_and_checks": ["r²SCAN relaxations, from a learned potential's search, with the other methods as single points on those structures, scaled to their own lattices. They're at 0 K, with one guest in a small periodic cell. A guest is kept to its named sort of site, in the bulk too, though it may prefer another. In our tests on 6 cases in conducting compounds, twice the area moved the lowest segregation energy by 0.03 eV on average (3% of the mean size, and at most 0.05 eV), and the change in the work of separation by 0.02 eV on average (2% of the mean size, and at most 0.03 eV). Harder searches on other potentials found a form over 0.05 eV lower, in the bulk or at the boundary, in 1 of 20 random cases, and on the faces in 1 of 20. The wider cells were of NiAl, RuAl and TiN, the searches were in those, ZrN and TaN, and neither had a silicide or an antisite. Too few measurements could be compared to pass or fail our changes to cohesion in conducting compounds. r²SCAN had the right sign for 0 of 2 guests that mechanical tests find to strengthen NiAl's boundaries, or for 2 of 2 with the guest left where the cut finds it. No other compound was checked."], "members": [{"member": "(211) twin boundary", "r²SCAN": 0.81, "PBEsol": 0.72, "RPBE": 0.69}, {"member": "(112)[1-10] symmetric tilt boundary", "r²SCAN": 0.27, "PBEsol": 0.39, "RPBE": 0.34}], "agreement": {"margin": 0.05, "all methods": {"on_each_member's_sign": {"agree": 2, "disagree": 0}, "on_each_pair's_order": {"agree": 1, "disagree": 0}}, "PBEsol against r²SCAN": {"on_each_member's_sign": {"agree": 2, "disagree": 0}, "on_each_pair's_order": {"agree": 1, "disagree": 0}, "mean_difference": 0.015, "mean_absolute_difference_as_percent_of_the_mean_size": 19.4, "mean_absolute_difference_in_changes_between_members_as_percent_of_their_mean_size": 38.9}, "RPBE against r²SCAN": {"on_each_member's_sign": {"agree": 2, "disagree": 0}, "on_each_pair's_order": {"agree": 1, "disagree": 0}, "mean_difference": -0.025, "mean_absolute_difference_as_percent_of_the_mean_size": 17.6, "mean_absolute_difference_in_changes_between_members_as_percent_of_their_mean_size": 35.2}}}]}